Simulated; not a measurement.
{"kind": "the pinning of a ferroelectric domain wall by a point defect", "material": "AlN", "phase": "wurtzite (P6₃mc), whose non-polar parent has flat hexagonal layers. That phase is assumed, and needn't be the stable one, nor switch in practice", "condition": "on its own relaxed lattice", "wall": "180° wall on (21-30), an IDB* with a kink every 2½ cells, whose step moves those kinks", "defect": "Sc in place of Al paired with O in place of N, with a charge of +1", "site": "at (0.333, 0.667, 0) and (0.667, 0.333, 0) of the non-polar parent's cell", "method": "Plane-wave PAW DFT at 0 K, with no applied field and no zero-point energy, in our DFT code, whose builds are named with the runs below. The main method is r²SCAN+rVV10, on whose forces the structures were relaxed. The periodic cell has 216 sites and two walls, and is 27 Å long. Its vectors are held at the clean cell's, midway through a step. The defect repeats every 8.2 Å along the wall, one to 82 Å², and every energy is for that area. A uniform background balances its charge, with no correction. Its images make a charged sheet, whose field can attract a wall that is more polarisable than a domain. One wall was put at 8 places, 1.0 Å apart. At each, the defect began on its own site, wherever the switching had carried that, and its diffusion wasn't searched. Deep in a domain the defect lies 8.6 Å or more from either wall. Each time DFT relaxed it, the learned potential PET-MAD then relaxed 11 shaken copies, and DFT tried the lowest other forms that it found, and those from the wall's other places, if any. A wall's stated distance leaves out any slide or lean of under a fifth of a step. At its lowest place, the host's moves and any empty site count from a clean cell whose wall lies only about there, which can shift them by 0.1 Å or more. A climbing elastic band joins each place to the next. It began on the clean wall's path, and on another too where PET-MAD found a lower one from other orders of the moving rows. The values in r²SCAN, PBEsol, LDA and HSE06 are single points on the main method's structures, stretched to each one's own lattice, which tend to agree better than separate relaxations would. Our DFT code's energies are on a shifted 2×2×1 k-mesh, at a cutoff of 540 eV (510 in HSE06). Its search for lower electronic states was on for each of those points, which were closed shells, without spin.", "numerical_checks": "For 55 cases in AlN, GaN and ZnO, a cell of 1.5 or 2 times the area, with longer columns, changed 54 bindings by 0.012 eV on average (7% of their mean size, and 0.15 eV at most, though some under 0.04 eV rose by half or more), and one by 0.22 eV, or 46% (GaN's N vacancy with a charge of +3, which took another form in the wider cell). But the barrier through the defect, less the clean wall's, fell in 46 of the 47 that have one, on average by about 100% of its mean size, and in nine enough to change its sign. For three defects in PbTiO₃, at 2.25 times the area, those two changes were 27% and 87%. For six at HfO₂'s Pbca wall, at twice the area, they were 7% and 104%, and for a charged vacancy the second changed sign. At another of HfO₂'s (010) walls three bindings fell by 8 to 38%, most for a charged vacancy that had held the wall partway through a step. So barriers, and such bindings, hold only for the cell that is named. Other walls of fluorites, and the niobates, hadn't been compared so. In 16 cases VASP's bindings on the same structures differed by 4% on average. Three times as many shaken copies changed none of 15 defects in AlN, HfO₂ and PbTiO₃ by over 1 meV, but shakes can miss a lower form altogether. Only fluorites can have had such starts, and the method says if they did. ", "series": ["The 180° wall on (21-30), an IDB* with a kink every 2½ cells, whose step moves those kinks, in AlN, on its own relaxed lattice, with a defect at (0.333, 0.667, 0) and (0.667, 0.333, 0) of the non-polar parent's cell, in a supercell of 216 sites, changing the defect"], "lab_check": "No measured barrier or binding energy was found, nor any directly measured wall energy, so those are unchecked. The main method met five of six marks on walls' structure and gap, which were set beforehand. At GaN's (10-10) wall one domain's Ga layers lie 7.5 pm along c from the other's N layers, against a measured 8 ± 1 (7% less), and the wall expands by 4.7 pm, against 0 ± 4, which is the miss (1.7% of the planes' spacing; Labat et al., doi:10.1021/acsnano.5b03857). That plane is lower than (11-20), as is seen. The gap there is unchanged within 0.4%, where luminescence suggests a fall of 0.55% (arXiv:1607.04036). That met its mark only barely, so small changes of a gap shouldn't be trusted. In GaN with 31% Sc, the steps between facing columns are 2% larger for the metals, and 15% smaller for N, than those imaged in a film that its authors modelled at that share (arXiv:2312.08645).", "frame": "The wall lies in the xy plane, with the domain A above it and B below, and a step moves it upwards, so that B grows. From the non-polar parent, A's cations are shifted against its anions towards +x, and B's towards −x, and at a 90° wall both towards +z as well. A row is a line of atoms along x.", "meanings": "The binding energy is how far the lowest of the wall's places lies below the defect deep in the domain that it prefers. It's about zero or negative for a defect that repels the wall. The highest climb is the largest rise from any place to a later one as the wall passes, where steps beyond those calculated are taken to have the clean barrier.", "binding_energy_eV": {"r²SCAN+rVV10": 0.222, "r²SCAN": 0.214, "PBEsol": 0.234, "LDA": 0.241, "HSE06": 0.232}, "energy_deep_in_B_less_that_deep_in_A_eV": {"r²SCAN+rVV10": 0.0, "r²SCAN": 0.0, "PBEsol": -0.001, "LDA": 0.0, "HSE06": 0.0}, "clean_wall's_barrier_eV": {"r²SCAN+rVV10": 1.025, "r²SCAN": 1.027, "PBEsol": 0.94, "LDA": 0.976, "HSE06": 1.011}, "barrier_of_the_step_through_the_defect_upwards_and_downwards_eV": {"r²SCAN+rVV10": [0.375, 0.377], "r²SCAN": [0.376, 0.378], "PBEsol": [0.363, 0.364], "LDA": [0.376, 0.377], "HSE06": [0.37, 0.372]}, "highest_climb_to_pass_the_defect_upwards_and_downwards_eV": {"r²SCAN+rVV10": [1.308, 1.3], "r²SCAN": [1.303, 1.294], "PBEsol": [1.212, 1.222], "LDA": [1.259, 1.268], "HSE06": [1.295, 1.293]}, "agreement": "The methods agree on the sign of the defect's binding energy to the wall, and span 11% of the largest value. The methods agree on the sign of the barrier of the step through the defect, as the mean of its two directions, less the clean wall's, and span 12% of the largest value. The methods agree on the sign of the highest climb to pass the defect, in the harder direction, less the clean wall's barrier, and span 5% of the largest value.", "as_the_wall_passes": {"states": ["defect deep in A", "wall 3.6 Å below the pair's middle", "top of band 1", "wall 2.5 Å below the pair's middle", "top of band 2", "wall 1.5 Å below the pair's middle", "top of band 3", "wall 0.5 Å below the pair's middle", "top of band 4", "wall 0.5 Å above the pair's middle", "top of band 5", "wall 1.5 Å above the pair's middle", "top of band 6", "wall 2.5 Å above the pair's middle", "top of band 7", "wall 3.6 Å above the pair's middle", "defect deep in B"], "energies_eV": {"r²SCAN+rVV10": [0.0, -0.028, 1.078, 0.06, 1.004, -0.09, 0.957, -0.22, 0.155, -0.222, 0.865, -0.098, 1.086, 0.058, 1.019, -0.038, 0.0], "r²SCAN": [0.0, -0.029, 1.08, 0.06, 1.01, -0.083, 0.968, -0.212, 0.164, -0.214, 0.871, -0.098, 1.09, 0.057, 1.02, -0.039, 0.0], "PBEsol": [0.0, -0.022, 0.987, 0.048, 0.901, -0.1, 0.855, -0.233, 0.13, -0.234, 0.761, -0.11, 0.977, 0.044, 0.931, -0.032, -0.001], "LDA": [0.0, -0.023, 1.027, 0.05, 0.933, -0.107, 0.884, -0.24, 0.136, -0.241, 0.792, -0.108, 1.018, 0.047, 0.97, -0.033, 0.0], "HSE06": [0.0, -0.026, 1.06, 0.055, 0.987, -0.091, 0.94, -0.23, 0.139, -0.233, 0.84, -0.112, 1.063, 0.052, 1.001, -0.036, 0.0]}}, "in_r²SCAN+rVV10": {"clean_wall_energy_mJ_per_m2": 292, "single_domain": {"lattice_Å": {"a": 3.104, "c": 4.973}, "change_of_polarisation_as_the_wall_passes_by_Berry_phases_µC_per_cm2": 269.7}, "deep_in_A": {"Sc in place of Al": {"distances_to_the_nearest_counter_ions_Å": [2.01, 2.01, 2.06, 2.09, 2.91], "Bader_charge": 1.9}, "O in place of N": {"distances_to_the_nearest_counter_ions_Å": [1.91, 1.91, 1.93, 2.09, 3.22], "Bader_charge": -1.72}, "from_the_first_part_to_the_second_Å": [-0.59, 1.96, 0.39], "furthest_move_of_a_host_atom": "N, by 0.14 Å"}, "deep_in_B": {"Sc in place of Al": {"distances_to_the_nearest_counter_ions_Å": [2.01, 2.01, 2.06, 2.09, 2.91], "Bader_charge": 1.9}, "O in place of N": {"distances_to_the_nearest_counter_ions_Å": [1.91, 1.91, 1.93, 2.09, 3.22], "Bader_charge": -1.72}, "from_the_first_part_to_the_second_Å": [0.59, 1.96, 0.39], "furthest_move_of_a_host_atom": "N, by 0.14 Å"}, "at_the_lowest_of_the_wall's_places": {"Sc in place of Al": {"distances_to_the_nearest_counter_ions_Å": [2.01, 2.01, 2.06, 2.11, 2.75], "Bader_charge": 1.91}, "O in place of N": {"distances_to_the_nearest_counter_ions_Å": [1.87, 1.88, 1.98, 2.06, 3.22], "Bader_charge": -1.71}, "from_the_first_part_to_the_second_Å": [0.49, 1.97, 0.36], "furthest_move_of_a_host_atom": "Al, by 0.17 Å"}}, "from_the_last_filled_level_to_the_first_empty_one_on_the_k-mesh_deep_in_A_deep_in_B_and_at_the_lowest_place_eV": {"about": "The charged sheet bends the bands across this cell, which can narrow these by 1 eV or more, and in a squat cell its images can widen them. So they're neither the crystal's gap nor a lone defect's level.", "r²SCAN+rVV10": [4.3, 4.3, 4.11], "HSE06": [5.31, 5.31, 5.15], "with_the_walls_and_no_defect": {"r²SCAN+rVV10": 5.59, "HSE06": 6.35}}, "structure_in_r²SCAN+rVV10": {"about": "The atoms within 3.9 Å of the first-named part of the defect at the lowest of the wall's places, in Å from it.", "atoms": ["Sc 0.000 0.000 0.000", "N 0.449 -0.671 -1.838", "N -0.092 -1.305 1.525", "O 0.492 1.966 0.359", "N -2.106 -0.018 0.007", "N 2.749 -0.008 -0.003", "Al -2.000 -1.245 1.444", "Al 2.324 -0.633 -1.757", "Al 2.460 1.790 0.351", "Al -0.192 0.544 -3.106", "Al -0.201 2.986 -1.049", "Al -0.192 -2.396 -2.079", "Al -2.675 -0.625 -1.684", "Al -2.717 1.703 0.323", "Al 0.497 -2.990 1.108", "Al 0.508 -0.644 3.155", "Al 0.547 2.372 2.197", "Al 2.955 -1.243 1.446", "N 0.405 2.296 -2.677", "N -0.087 1.129 3.408", "N 0.396 -3.526 -0.700", "N -2.066 2.884 -0.989", "N -2.085 0.543 -3.044", "N -2.082 -2.383 -2.030"]}, "run_times": ["r²SCAN+rVV10 relaxation of the unit cell in our DFT code, with starts or steps proposed by the learned potential PET-MAD, and its Berry phases (4 atoms): 26 s on 8 vCPUs (AMD EPYC).", "r²SCAN+rVV10 relaxations and elastic bands of a clean wall in our DFT code, with starts or steps proposed by the learned potential PET-MAD (108 atoms): 710 s on 8 vCPUs (AMD EPYC).", "r²SCAN+rVV10 single points in our DFT code, with a search for lower electronic states, 2 runs (108 to 216 atoms): 142 to 404 s each on 8 vCPUs (AMD EPYC).", "r²SCAN+rVV10 relaxations and elastic bands of the clean wall in the defect's cell, in our DFT code, with starts or steps proposed by the learned potential PET-MAD (216 atoms): 2,170 s on 16 vCPUs (AMD EPYC).", "r²SCAN+rVV10 relaxations of the defect with the wall at one place, in our DFT code, with starts or steps proposed by the learned potential PET-MAD, 10 runs (216 atoms): 171 to 293 s each on 16 vCPUs (AMD EPYC, Intel Xeon).", "r²SCAN+rVV10 relaxations in our DFT code, where the defect's forms at the wall's places differed, from each other's: 10 s on 16 vCPUs (AMD EPYC).", "r²SCAN+rVV10 elastic bands of one step of the wall, in our DFT code, with starts or steps proposed by the learned potential PET-MAD, 7 runs (216 atoms): 756 to 1,326 s each on 16 vCPUs (AMD EPYC).", "r²SCAN relaxation of the unit cell in our DFT code, with starts or steps proposed by the learned potential PET-MAD, and its Berry phases (4 atoms): 22 s on 8 vCPUs (AMD EPYC).", "r²SCAN single points in our DFT code, with a search for lower electronic states (216 atoms): 356 s on 8 vCPUs (AMD EPYC).", "PBEsol relaxation of the unit cell in our DFT code, with starts or steps proposed by the learned potential PET-MAD, and its Berry phases (4 atoms): 20 s on 8 vCPUs (AMD EPYC).", "PBEsol single points in our DFT code, with a search for lower electronic states (216 atoms): 223 s on 8 vCPUs (AMD EPYC).", "LDA relaxation of the unit cell in our DFT code, with starts or steps proposed by the learned potential PET-MAD, and its Berry phases (4 atoms): 17 s on 8 vCPUs (AMD EPYC).", "LDA single points in our DFT code, with a search for lower electronic states (216 atoms): 212 s on 8 vCPUs (AMD EPYC).", "HSE06 relaxation of the unit cell in our DFT code, with starts or steps proposed by the learned potential PET-MAD (4 atoms): 19 s on 8 vCPUs (AMD EPYC).", "HSE06 single points in our DFT code, with a search for lower electronic states, 2 runs (216 atoms): 95 to 173 s each on one H200.", "r²SCAN+rVV10 single points in our DFT code, with a search for lower electronic states (216 atoms): 1,820 s on 16 vCPUs (AMD EPYC).", "r²SCAN single points in our DFT code, with a search for lower electronic states (216 atoms): 1,219 s on 16 vCPUs (AMD EPYC).", "PBEsol single points in our DFT code, with a search for lower electronic states (216 atoms): 341 s on 16 vCPUs (AMD EPYC).", "LDA single points in our DFT code, with a search for lower electronic states (216 atoms): 369 s on 16 vCPUs (AMD EPYC)."]}